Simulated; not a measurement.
{"formula": "YNi", "space_group": "Pnma", "property": "relaxed structure and ground state", "method": {"name": "vdW-DF2", "program": "VASP 6.6.1", "in_general": "The crystal is relaxed with density functional theory in VASP, a plane-wave PAW code, using vdW-DF2, a nonlocal van der Waals functional, with spin. DFT starts from a learned potential's guess (PET-MAD or PET-OMat) where that lies near the starting structure, and from the starting structure too where the guess goes far. A few collinear magnetic orders are tried wherever a moment survives, and the relaxation keeps the starting symmetry unless such an order lowers it. All this is at 0 K, for perfectly ordered crystals, without zero-point energy, spin–orbit coupling or a Hubbard U. VASP gives the energies, forces and stresses, and our own optimiser moves the atoms and the cell, with the stress corrected for the finite cutoff."}, "values": {"volume_Å3_per_atom": 21.33, "density_g_per_cm3": 5.75, "formation_energy_eV_per_atom": -0.59, "band_gap_eV": 0.0, "magnetic_order": "none"}, "structure": {"cell": {"a": 7.147, "b": 4.322, "c": 5.524}, "sites": [["Y", "4c", 0.1817, 0.25, 0.1352], ["Ni", "4c", 0.0395, 0.25, 0.6353]], "relaxed_in": "vdW-DF2", "starting_structure": "a measured one from the Crystallography Open Database", "before_relaxation": {"space_group": "Pnma", "cell": {"a": 7.156, "b": 4.124, "c": 5.515}, "sites": [["Y", "4c", 0.1798, 0.25, 0.1325], ["Ni", "4c", 0.0357, 0.25, 0.6233]]}}, "measured": ["Measured at an unlisted temperature: a = 7.156 Å, b = 4.124 Å and c = 5.515 Å (Klepp and Parthé, Acta Crystallographica B 36, 3093, 1980; COD 2106095). The relaxed volume is 4.8% larger. In the measured cell, the relaxed fractional coordinates put every atom within 0.08 Å of its measured place. One Ni atom's 2 nearest Ni in the measured crystal lie at a mean of 2.52 Å, and in the relaxed one the same atoms lie at a mean of 2.69 Å. Either the calculation or the measurement may be at fault, since published coordinates are often much less sure than the cell."], "notes_on_the_results": {"notes": ["Relaxed YNi: space group Pnma, 8 atoms in the primitive cell, 21.33 Å³ per atom, 5.75 g/cm³", "Neighbours: Y has 7 Ni (4 at 2.94 and 3 at 2.96 Å) and 8 Y (4 at 3.64, 2 at 3.69 and 2 at 3.79 Å). Ni has 2 Ni at 2.69 Å and 7 Y (4 at 2.94 and 3 at 2.96 Å).", "Formation energy: −0.590 eV per atom, from hcp Y (space group P6_3/mmc) and ferromagnetic fcc Ni (space group Fm-3m).", "Magnetism: no moments. No lower state came from starting with parallel or opposed spins.", "Band gap (vdW-DF2): none, so it is a metal. The density of states at the Fermi level, averaged over about 0.1 eV, is 0.80 per eV per atom."]}, "run_times": {"this_calculation": ["VASP, vdW-DF2 single point, 10 runs (8 atoms): from 62 s (36 k-points, spin-polarised, light settings) to 13 min (144 k-points, spin-polarised, light settings) on 16 vCPUs, summing to 41 min.", "The learned potential PET-OMat, finite-difference Hessian to precondition DFT's relaxation, 2 runs (8 atoms): 9 to 12 s each on 4 vCPUs (AMD EPYC).", "VASP, vdW-DF2 relaxation, 2 runs (8 atoms): 12 min (120 k-points, 7 steps) and 15 min (280 k-points, 6 steps) on 16 vCPUs.", "VASP, vdW-DF2 single point with band energies (8 atoms, 280 k-points, bands at 150 k-points): 4.3 min on 16 vCPUs (AMD EPYC).", "Together these used 19 vCPU-hours."]}}